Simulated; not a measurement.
{"formula": "Ba2SeF2", "space_group": "I4/mmm", "property": "refractive index and optical absorption", "method": {"name": "r²SCAN+rVV10 by independent particles, moved to HSE06's gap, without excitons, local fields, phonons or spin–orbit coupling", "program": "dft", "known_error": "In our tests on 54 crystals with direct gaps over 1.2 eV, it missed the refractive index measured below the gap by 3% on average, while Abbe numbers were about a quarter too high, and absorption near the edge was often only half the measured."}, "notes": ["The onsets share the error of HSE06's gap. In our tests on 150 semiconductors to which it gave 1 to 4 eV, HSE06 missed the measured gap by 0.3 eV on average, and was up to about 1 eV too narrow in ionic ones.", "Coordinates of k are in the reciprocal axes of the conventional cell.", "The remaining notes are on the crystal's structure and ground state.", "The gap in r²SCAN+rVV10 is typically 20 to 30% too narrow, by our tests."], "caution": "Some of these results are doubtful; see the notes after them.", "values": {"refractive_index_at_long_wavelengths": 1.96, "electronic_permittivity": 3.84, "refractive_index_at_589_nm": 2.02, "refractive_index_at_589_nm_by_polarisation": {"across c": 2.04, "along c": 1.98}, "birefringence_at_long_wavelengths": 0.051, "birefringence_at_589_nm": 0.065, "abbe_number": 22, "onset_of_direct_absorption_at_1_per_μm_eV": 3.99, "onset_above_band_gap_eV": 0.14, "onset_of_direct_absorption_at_10_per_μm_eV": 4.86, "direct_absorption_at_589_nm_per_μm": 0, "efficiency_of_an_ideal_solar_cell_0.5_μm_thick_by_direct_absorption_percent": 0.1}, "structure": {"cell": {"a": 4.185, "c": 13.693}, "sites": [["Ba", "4e", 0, 0, 0.3646], ["Se", "2a", 0, 0, 0], ["F", "4d", 0, 0.5, 0.25]], "relaxed_in": "r²SCAN+rVV10", "starting_structure": "a calculated one from the Alexandria database"}, "ground_state": {"method": "r²SCAN+rVV10", "program": "dft", "energy_above_hull_meV_per_atom": 15, "magnetic_order": "none"}, "notes_on_the_results": {"notes": ["Every transition is moved up by 0.65 eV, which makes the least direct gap 3.85 eV, as in HSE06. That is also its band gap.", "The transition across r²SCAN+rVV10's least direct gap, at the zone-boundary point k = (0, 0, 1), is weak: its Kane energy 2|p|²/m is 0.45 eV, as a mean over polarisations (0.67 across c and 0.00 along c). That is summed over the 2 transitions within about 0.03 eV of the lowest. The first transition at that point whose mean Kane energy is 1 eV or more lies 0.18 eV higher.", "Some polarisation reaches 1 per μm at 3.92 eV, and at 5.00 eV all of them do, a spread of 1.08 eV. By axis, it is first reached at 3.92 eV across c and 5.00 eV along c.", "Up to 11 eV, the mean ε₂, smoothed, has a peak of 8.9 at 6.8 eV.", "Spin–orbit coupling, which is left out, narrows the least direct gap by 0.14 eV, and may move the onsets by as much."]}, "run_times": {"this_property": ["HSE06 single point with band energies (5 atoms, 75 k-points, bands at 2 k-points): 10 s on 16 vCPUs (AMD EPYC).", "r²SCAN+rVV10 single point with independent-particle optics, 2 runs (5 atoms, 147 k-points): 10 s (1 k-point for the optics, 21 empty bands) and 1.8 min (33 empty bands) on 4 vCPUs (AMD EPYC).", "Together these used 10 vCPU-minutes."]}}